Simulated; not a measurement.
{"formula": "InNbF6", "space_group": "R-3", "property": "quasiparticle band gap", "method": {"name": "G₀W₀ from r²SCAN, without phonons or spin–orbit coupling, but for the values that name the coupling", "program": "dft", "known_error": "We have no test on such halides, and in our tests on 47 oxides of early transition metals G₀W₀ from r²SCAN was 0.3 eV wider than the measured band gaps on average, and 1.2 above the edges of absorption."}, "notes": ["For the gap with spin–orbit coupling, each band edge is moved as the coupling moves it in r²SCAN.", "Excitons absorb light below this gap: in our calculations on halides by 0.1 eV in a network with a narrow gap, as in PbI₂, and by 0.5 to 2.3 eV where the gap is wide or the complexes are separate, as in NaCl, LiF and Cs₂TiBr₆.", "The DFT code gives the quasiparticle levels, and our own scripts extrapolate them in plane waves and k-points and interpolate them onto a denser mesh of k-points.", "Coordinates of k are in the reciprocal axes of the conventional cell."], "caution": "The crystal's structure or ground state is in some doubt; see the notes after the results.", "values": {"band_gap_eV": 6.11, "gap_type": "direct, or nearly so", "valence_top_at": "zone-boundary point k = (0.5, 0, 0.5)", "conduction_bottom_at": "zone-boundary point k = (0.5, 0, 0.5)", "least_direct_gap_eV": 6.11, "numerical_error_eV": 0.13, "quasiparticle_weight_at_valence_top": 0.81, "quasiparticle_weight_at_conduction_bottom": 0.78, "gap_between_the_same_states_in_r²SCAN_eV": 3.07, "gap_between_the_same_states_with_bare_exchange_eV": 11.7, "band_gap_with_spin_orbit_eV": 6.08, "least_direct_gap_with_spin_orbit_eV": 6.08}, "structure": {"cell": {"a": 5.365, "c": 18.197}, "sites": [["In", "3a", 0, 0, 0], ["Nb", "3b", 0, 0, 0.5], ["F", "18f", -0.0133, 0.2814, 0.5614]], "relaxed_in": "r²SCAN", "starting_structure": "a calculated one, made by putting other elements into a structure from the Materials Project or the Crystallography Open Database and relaxing it with the learned potential PET-OMat"}, "ground_state": {"method": "r²SCAN", "program": "dft", "energy_above_hull_meV_per_atom": 24, "band_gap_eV": 3.07, "magnetic_order": "none"}, "notes_on_the_results": {"notes": ["Other k-points, in another valley or along a flat band, lie so near an edge in energy that whether the gap is direct is too close to tell. Taken at face value, the conduction band is 0.02 eV higher at a point near k = (0.5, −0.17, 0.17) than at the zone-boundary point k = (0.5, 0, 0.5).", "On 36 k-points, with the screening and the empty bands cut off at 100 eV, G₀W₀'s gap is an unconverged 6.40 eV. Extrapolating the mesh, from 16 and 36 points, changes that by +0.03 eV. Extrapolating the basis, by runs with harder PAW files and cutoffs of up to 260 eV on a coarser mesh, and by a remainder that is fitted to higher cutoffs in small cells, changes it by −0.32 eV. An edge lies between the mesh's points, where the correction is interpolated. The numerical error is about ±0.13 eV, mostly from carrying the basis's effect from the coarser mesh to the edge states.", "The remaining notes are on the crystal's structure and ground state.", "The crystal's relaxation moved far from the starting structure.", "The crystal lies 24 meV per atom above another structure of this formula, one from our own calculations in space group P2/c."]}, "run_times": {"this_property": ["G₀W₀@r²SCAN quasiparticle energies with their ground state, 6 runs (8 atoms): from 7 s (4 k-points, 377 bands, 100 eV screening cutoff) to 47 s (4 k-points, 1,477 bands, 260 eV screening cutoff) on 4 vCPUs (Intel Xeon), summing to 2.0 min.", "r²SCAN single point with band energies (8 atoms, 81 k-points, bands at 6 k-points): 6 s on 4 vCPUs (Intel Xeon).", "r²SCAN+SOC single point with band energies (8 atoms, 81 k-points, with a search for the band edges over many further k-points): 15 s on 16 vCPUs (Intel Xeon).", "Together these used 13 vCPU-minutes."]}}